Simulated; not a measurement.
{"formula": "Sc4SnTe3", "space_group": "I4/mmm", "property": "relaxed structure and formation energy", "method": {"name": "r²SCAN+rVV10", "program": "dft"}, "notes": ["A learned potential took the relaxation's first steps, and DFT finished it. No distortion of lower symmetry was looked for, except any that an order of spins or orbitals brings, so the crystal may be unstable against one.", "The values with spin–orbit coupling rest on a further run, with no atom moved. All the others leave it out.", "The hull is built from a list of measured and predicted phases of these elements, in the same method. Most of those were relaxed by a learned potential and then loosely by DFT, which in a few left the potential's cell as it was.", "In our tests the cohesive energies of 22 transition metals missed by 0.4 eV per atom on average, and a compound carries its elements' errors in proportion.", "The states at the Fermi level are averaged over about 0.1 eV.", "A label such as Sc1 counts that element's sites, in the structure's order.", "The formation energy is relative to hcp Sc (ferromagnetic in r²SCAN+rVV10, unlike the real metal; the moments lower that metal by about 40 meV per Sc atom), grey Sn and trigonal Te.", "Our list of phases has no other structure of this formula, so none was compared."], "structure": {"cell": {"a": 5.852, "c": 11.783}, "sites": [["Sc", "4c", 0, 0.5, 0], ["Sc", "4e", 0, 0, 0.2411], ["Sn", "2a", 0, 0, 0], ["Te", "2b", 0, 0, 0.5], ["Te", "4d", 0, 0.5, 0.25]], "relaxed_in": "r²SCAN+rVV10", "before_relaxation": {"source": "a calculated one from the Alexandria database", "space_group": "I4/mmm", "cell": {"a": 5.885, "c": 11.806}, "sites": [["Sc", "4c", 0, 0.5, 0], ["Sc", "4e", 0, 0, 0.2428], ["Sn", "2a", 0, 0, 0], ["Te", "2b", 0, 0, 0.5], ["Te", "4d", 0, 0.5, 0.25]]}}, "values": {"formation_energy_eV_per_atom": -1.196, "energy_above_hull_meV_per_atom": 39, "cohesive_energy_eV_per_atom": 4.67, "band_gap_eV": 0.0, "states_at_fermi_level_per_eV_per_atom": 0.5, "unenhanced_sommerfeld_coefficient_mJ_per_K2_per_mol_of_atoms": 1.18, "density_g_per_cm3": 5.61, "volume_Å3_per_atom": 25.22, "magnetic_order": "none", "formation_energy_with_spin_orbit_eV_per_atom": -1.19, "band_gap_with_spin_orbit_eV": 0.0, "states_at_fermi_level_with_spin_orbit_per_eV_per_atom": 0.5, "dimensions_of_bonding": 3, "is_polar": false, "nearest_neighbours_Å": {"Sc–Sn": 2.84, "Sc–Te": 2.93}, "neighbours": {"Sc1": "2 Sn at 2.93 Å and 4 Te (2 at 2.93 and 2 at 2.95 Å)", "Sc2": "1 Sn at 2.84 Å and 5 Te (4 at 2.93 and 1 at 3.05 Å)", "Sn": "6 Sc (2 at 2.84 and 4 at 2.93 Å) [octahedron]", "Te1": "6 Sc (4 at 2.93 and 2 at 3.05 Å)", "Te2": "6 Sc (4 at 2.93 and 2 at 2.95 Å)"}, "lowest_mixture_of_other_formulas": [{"formula": "Sc5Te6", "space_group": "P-3m1", "share_of_atoms": 0.688, "formation_energy_eV_per_atom": -1.443, "structure_is_by_analogy": true}, {"formula": "Sc5Sn3", "space_group": "P6_3/mcm", "share_of_atoms": 0.214, "formation_energy_eV_per_atom": -0.783, "structure_is_from": "the Materials Project"}, {"formula": "Sc6Sn5", "space_group": "Ibam", "share_of_atoms": 0.098, "formation_energy_eV_per_atom": -0.765, "structure_is_from": "the Materials Project"}], "energy_above_that_mixture_meV_per_atom": 39}, "notes_on_the_results": {"notes": ["Through its 4 Te, Sc1 shares edges with 4 Sc, and corners with 12 Sc (Sc–Te–Sc 88 to 180°). Through its 5 Te, Sc2 shares edges with 8 Sc, and corners with 9 Sc (Sc–Te–Sc 88 to 180°). That count leaves out Sn.", "No lower state came from starting with parallel spins."], "on_the_method": {"known_error": "On compounds with a large volume per atom in our tests, it missed measured formation enthalpies by 0.06 eV per atom and volumes by 1.7% on average. Its competing phases and elements may have used any of our builds. Put on one zero, their energies agreed within 0.13 meV per atom in nine of ten, but about one magnetic run in fifty ended in another state."}}, "run_times": {"relaxation_and_ground_state": ["The learned potential PET-MAD, first guess at the structure, which DFT may not use (8 atoms): 10 s on 4 vCPUs (AMD EPYC).", "r²SCAN+rVV10 single point, 5 runs (8 atoms): from 6 s (144 k-points, light settings) to 14 s (432 k-points) on 4 vCPUs (AMD EPYC), summing to 55 s.", "r²SCAN+rVV10 relaxation (8 atoms, 200 k-points, 5 steps): 9 s on 16 vCPUs (AMD EPYC).", "r²SCAN+rVV10 single point with band energies (8 atoms, 245 k-points, bands at 105 k-points): 11 s on 16 vCPUs (AMD EPYC).", "r²SCAN+rVV10 single point with density of states (8 atoms, 5×5×5 k-mesh, 10×10×10 k-mesh for the density of states): 9 s on 16 vCPUs (AMD EPYC).", "r²SCAN+rVV10+SOC single point with density of states (8 atoms, 5×5×5 k-mesh, 10×10×10 k-mesh for the density of states): 20 s on 16 vCPUs (AMD EPYC).", "Together these used 17 vCPU-minutes."]}}